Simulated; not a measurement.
{"formula": "MgO", "crystal": "MgO", "space_group": "Fm-3m", "property": "how much a point defect lowers the lattice thermal conductivity", "of": {"defect": "In on Mg's site", "site": "4a (0, 0, 0)", "charge": 1, "unpaired_electrons": 0, "guest's_distance_from_that_site_in_r²SCAN_Å": 0.0, "masses_amu": {"In": 114.8, "Mg": 24.3}, "1e20_per_cm3_as_percent_of_the_atoms": 0.092}, "series": ["Defects on Mg's site in MgO, at a charge of +1, as scatterers of heat", "In on Mg's site in MgO, at each charge, as a scatterer of heat", "In on Mg's site in different crystals, at a charge of +1, as a scatterer of heat"], "method": {"programs": "VASP 6.6.1 for the forces, phono3py 4.13 for three-phonon scattering and the Boltzmann equation, FourPhonon 1.3 for four-phonon scattering, and our own scripts for the sum over the three lowest branches, isotope scattering (by Tamura's formula), relaxations, force constants and T-matrix", "steps": ["The defect's spin and starting structure were taken from a separate search of ours in VASP, among several structures.", "It was relaxed in r²SCAN in supercells of 64 and 216 sites, and from r²SCAN's structure in HSE06 and in PBEsol in 64, each at that method's own lattice constants, in a uniform background charge. Since one k-point can distort a defect in the small supercell, r²SCAN relaxed it there with 4 symmetric ones, and the force that one alone then leaves was taken out of the other two methods' relaxations. Its distances and stretching constants are given for the large supercell in r²SCAN, and for the small one in the other two.", "In each of those, force constants were calculated for the guest and its first neighbours, and for any far-moved or spin-bearing atoms and their neighbours, by moves of ±0.02 Å, with symmetry used for equivalent atoms. In r²SCAN's small supercell that was done for the nearest 19 atoms, out to about the second neighbours, and every method takes the outer ones' part from there. HSE06 and PBEsol take the change from the small supercell to the large one from r²SCAN. Further out, to about 8 Å, the change in the force constants comes from the defect's strain and the pure crystal's third-order constants.", "Each phonon's rate of scattering is the T-matrix's, which holds to all orders for one defect in an endless crystal (after Mingo and others, 2010). It's averaged over the defect's orientations, multiplied by the concentration, and added to the phonon's other rates. A rate that is given for a frequency is a weighted mean over the phonons within about 12% of it, each scaled to it as the fourth power (or within about 20% and as the square, for the pure crystal's). So near a sharp resonance it can be far from the rate at that very frequency. Mass and bonds interfere, so their separate parts don't add up to the whole. A resonance here is a frequency at which one scattering channel's phase shift rises through an odd multiple of π/2, where that channel scatters as strongly as it can. It may be sharp or very broad, and is counted only if the shift goes on by at least 0.1π before it falls back. The shifts are found with the crystal's spectrum smoothed over about 0.2% of its highest frequency, so a resonance that needs a sharper feature of that spectrum, such as a flat band's edge, isn't counted. In 200 tests on coarser grids of frequencies and wavevectors, 96% gave the same result within 3%. In the others the lowest resonance moved by up to 60%, or was found on only one grid.", "The pure crystal was relaxed in each method, at 0 K and with no thermal expansion. HSE06's was relaxed in r²SCAN with the hybrid's change in the forces and stress added, as found in a supercell of 64 atoms.", "Its harmonic force constants come from moving each atom by ±0.02 Å, in r²SCAN in a supercell of 216 atoms. HSE06's and PBEsol's are those, plus the method's own difference from r²SCAN in 64 atoms. Each supercell has one k-point, away from Γ, and a cutoff of 420 eV. The dipoles' long-range part has VASP's Born charges in PBEsol, and the electronic permittivity in r²SCAN from our DFT code. It's multiplied by 1.01 in HSE06 and 0.92 in PBEsol, as fitted to their distant force constants.", "Its third- and fourth-order constants were fitted to the forces in small, randomly shaken supercells, in r²SCAN and in PBEsol. HSE06 has no fit of its own. It takes r²SCAN's, with the third order multiplied by 0.98, the ratio of the two methods' cubic forces in one shaken supercell.", "The conductivity is the lattice's alone, with three-phonon, four-phonon and natural isotope scattering, and is a mean over directions unless one is named. Relaxation times were summed over a mesh of 29,791 wavevectors, except in the three lowest branches, which our own script summed over 6,000 distinct ones that crowd towards Γ. There the three- and four-phonon rates are interpolated, with the three-phonon ones near Γ calculated on meshes two and four times as fine. For longer waves than were calculated, both are taken to fall as the square of the frequency. What the full solution of the Boltzmann equation adds to the relaxation times' result was taken from a mesh of 9,261 wavevectors, and the tunnelling between branches was added."], "known_error": "This method missed our pass mark against measurements at 300 K. For 11 impurities that give few free carriers, r²SCAN's added thermal resistivity is typically off by a factor of 1.6, either way, where the mark was 1.5. The worst three are off by 2.5 to 3, and the conductivity itself typically by 22%. Of 21 pairs of their samples that differ clearly, 15 are in the right order. A twelfth impurity gave no result. No oxide is in that check. It's much worse for dopants that give free carriers. For five in Si, 3C-SiC and GaN, the measured added resistivity is typically four times r²SCAN's, and can be far more, probably because the carriers' own scattering is left out. So these values aren't those of a crystal with that many free carriers. The change in the force constants is cut off beyond the nearest atoms, in every method alike. Against r²SCAN's own forces for a frozen sound wave, on ten dopants, that put the bonds' part of the scattering off by about 10% in the middle of the acoustic band, and by a typical factor of 1.5 (2.7 at worst) at the lowest frequencies tested, either way. Against published calculations of 12 defects, r²SCAN's added resistivity is within 40% for nine. For three shallow dopants it's about two to four times smaller than theirs, which we haven't explained."}, "results": {"r²SCAN": {"mean_conductivity_at_300_K_without_free_carriers_W_per_m_K": {"pure": 50.4, "1e17 per cm³": 50.3, "1e18 per cm³": 50.1, "1e19 per cm³": 48.0, "1e20 per cm³": 37.5, "1e21 per cm³": 17.1}, "defects_per_cm3_that_lower_it_by": {"a tenth": 2.5e+19, "half": 4.1e+20}, "with_1e20_defects_per_cm3": {"fall_at_300_K_percent": 26, "added_thermal_resistivity_at_300_K_m_K_per_kW": 6.8, "conductivity_at_300_K_with_part_of_the_scattering_W_per_m_K": {"the change of mass alone": 40.8, "the change of the bonds alone": 46.3}, "other_conductivities_W_per_m_K": {"at 200 K": {"pure": 81.8, "with_defects": 52.1}, "at 400 K": {"pure": 36.0, "with_defects": 29.0}, "at 600 K": {"pure": 22.3, "with_defects": 19.3}, "with boundaries that limit free paths to 20 nm, at 300 K": {"pure": 19.7, "with_defects": 16.8}, "with boundaries that limit free paths to 100 nm, at 300 K": {"pure": 32.9, "with_defects": 25.5}, "with boundaries that limit free paths to 1000 nm, at 300 K": {"pure": 44.2, "with_defects": 32.6}}, "below_which_half_of_the_heat_is_carried_by_relaxation_times_at_300_K": {"frequency_THz": {"pure": 6.9}, "free_path_nm": {"pure": 33}}, "mean_scattering_rates_of_phonons_at_300_K_per_ns": {"2 THz": {"by_the_defects": 1.5, "by_their_mass_alone": 2.0, "by_their_bonds_alone": 0.095, "in_the_pure_crystal": 55}, "3 THz": {"by_the_defects": 11, "by_their_mass_alone": 24, "by_their_bonds_alone": 0.44, "in_the_pure_crystal": 140}, "4 THz": {"by_the_defects": 81, "by_their_mass_alone": 320, "by_their_bonds_alone": 1.4, "in_the_pure_crystal": 300}, "6 THz": {"by_the_defects": 150, "by_their_mass_alone": 74, "by_their_bonds_alone": 6.7, "in_the_pure_crystal": 330}, "8 THz": {"by_the_defects": 58, "by_their_mass_alone": 29, "by_their_bonds_alone": 28, "in_the_pure_crystal": 370}, "12 THz": {"by_the_defects": 140, "by_their_mass_alone": 21, "by_their_bonds_alone": 140, "in_the_pure_crystal": 540}}}, "lowest_resonance": {"frequency_THz": 5.1}, "the_guest's_neighbours": [{"to": "6 O", "distance_Å": 2.14, "stretching_constant_eV_per_Å2": 6.7}], "Mg's_neighbours_in_the_pure_crystal": [{"to": "6 O", "distance_Å": 2.1, "stretching_constant_eV_per_Å2": 1.4}], "principal_stiffnesses_against_moving_that_atom_alone_eV_per_Å2": {"In": [23.0, 23.0, 23.0], "Mg in the pure crystal": [12.3, 12.3, 12.3]}}, "HSE06": {"mean_conductivity_at_300_K_without_free_carriers_W_per_m_K": {"pure": 51.2, "1e17 per cm³": 51.2, "1e18 per cm³": 50.9, "1e19 per cm³": 48.8, "1e20 per cm³": 37.9, "1e21 per cm³": 17.1}, "defects_per_cm3_that_lower_it_by": {"a tenth": 2.5e+19, "half": 3.9e+20}, "with_1e20_defects_per_cm3": {"fall_at_300_K_percent": 26, "added_thermal_resistivity_at_300_K_m_K_per_kW": 6.9, "conductivity_at_300_K_with_part_of_the_scattering_W_per_m_K": {"the change of mass alone": 41.3, "the change of the bonds alone": 47.0}, "other_conductivities_W_per_m_K": {"at 200 K": {"pure": 83.3, "with_defects": 52.6}, "at 400 K": {"pure": 36.7, "with_defects": 29.4}, "at 600 K": {"pure": 22.6, "with_defects": 19.6}, "with boundaries that limit free paths to 20 nm, at 300 K": {"pure": 19.8, "with_defects": 16.9}, "with boundaries that limit free paths to 100 nm, at 300 K": {"pure": 33.2, "with_defects": 25.5}, "with boundaries that limit free paths to 1000 nm, at 300 K": {"pure": 44.8, "with_defects": 32.7}}, "below_which_half_of_the_heat_is_carried_by_relaxation_times_at_300_K": {"frequency_THz": {"pure": 6.8}, "free_path_nm": {"pure": 34}}, "mean_scattering_rates_of_phonons_at_300_K_per_ns": {"2 THz": {"by_the_defects": 1.5, "by_their_mass_alone": 2.0, "by_their_bonds_alone": 0.051, "in_the_pure_crystal": 53}, "3 THz": {"by_the_defects": 11, "by_their_mass_alone": 25, "by_their_bonds_alone": 0.3, "in_the_pure_crystal": 130}, "4 THz": {"by_the_defects": 86, "by_their_mass_alone": 330, "by_their_bonds_alone": 1.1, "in_the_pure_crystal": 290}, "6 THz": {"by_the_defects": 150, "by_their_mass_alone": 73, "by_their_bonds_alone": 5.8, "in_the_pure_crystal": 330}, "8 THz": {"by_the_defects": 56, "by_their_mass_alone": 29, "by_their_bonds_alone": 26, "in_the_pure_crystal": 370}, "12 THz": {"by_the_defects": 150, "by_their_mass_alone": 21, "by_their_bonds_alone": 150, "in_the_pure_crystal": 540}}}, "lowest_resonance": {"frequency_THz": 5.1}, "the_guest's_neighbours": [{"to": "6 O", "distance_Å": 2.14, "stretching_constant_eV_per_Å2": 6.5}], "Mg's_neighbours_in_the_pure_crystal": [{"to": "6 O", "distance_Å": 2.1, "stretching_constant_eV_per_Å2": 1.3}], "principal_stiffnesses_against_moving_that_atom_alone_eV_per_Å2": {"In": [22.8, 22.8, 22.8], "Mg in the pure crystal": [12.3, 12.3, 12.3]}}, "PBEsol": {"mean_conductivity_at_300_K_without_free_carriers_W_per_m_K": {"pure": 50.5, "1e17 per cm³": 50.5, "1e18 per cm³": 50.3, "1e19 per cm³": 48.1, "1e20 per cm³": 37.4, "1e21 per cm³": 16.6}, "defects_per_cm3_that_lower_it_by": {"a tenth": 2.5e+19, "half": 3.8e+20}, "with_1e20_defects_per_cm3": {"fall_at_300_K_percent": 26, "added_thermal_resistivity_at_300_K_m_K_per_kW": 7.0, "conductivity_at_300_K_with_part_of_the_scattering_W_per_m_K": {"the change of mass alone": 40.8, "the change of the bonds alone": 46.2}, "other_conductivities_W_per_m_K": {"at 200 K": {"pure": 81.1, "with_defects": 51.2}, "at 400 K": {"pure": 36.2, "with_defects": 29.0}, "at 600 K": {"pure": 22.3, "with_defects": 19.3}, "with boundaries that limit free paths to 20 nm, at 300 K": {"pure": 20.0, "with_defects": 17.0}, "with boundaries that limit free paths to 100 nm, at 300 K": {"pure": 33.5, "with_defects": 25.8}, "with boundaries that limit free paths to 1000 nm, at 300 K": {"pure": 44.8, "with_defects": 32.8}}, "below_which_half_of_the_heat_is_carried_by_relaxation_times_at_300_K": {"frequency_THz": {"pure": 6.9}, "free_path_nm": {"pure": 30}}, "mean_scattering_rates_of_phonons_at_300_K_per_ns": {"2 THz": {"by_the_defects": 1.6, "by_their_mass_alone": 2.2, "by_their_bonds_alone": 0.068, "in_the_pure_crystal": 55}, "3 THz": {"by_the_defects": 13, "by_their_mass_alone": 29, "by_their_bonds_alone": 0.36, "in_the_pure_crystal": 150}, "4 THz": {"by_the_defects": 110, "by_their_mass_alone": 350, "by_their_bonds_alone": 1.2, "in_the_pure_crystal": 290}, "6 THz": {"by_the_defects": 120, "by_their_mass_alone": 67, "by_their_bonds_alone": 6.2, "in_the_pure_crystal": 310}, "8 THz": {"by_the_defects": 52, "by_their_mass_alone": 27, "by_their_bonds_alone": 30, "in_the_pure_crystal": 350}, "12 THz": {"by_the_defects": 150, "by_their_mass_alone": 20, "by_their_bonds_alone": 150, "in_the_pure_crystal": 550}}}, "lowest_resonance": {"frequency_THz": 4.9}, "the_guest's_neighbours": [{"to": "6 O", "distance_Å": 2.14, "stretching_constant_eV_per_Å2": 6.2}], "Mg's_neighbours_in_the_pure_crystal": [{"to": "6 O", "distance_Å": 2.1, "stretching_constant_eV_per_Å2": 1.3}], "principal_stiffnesses_against_moving_that_atom_alone_eV_per_Å2": {"In": [21.4, 21.4, 21.4], "Mg in the pure crystal": [11.8, 11.8, 11.8]}}}, "agreement": "At 300 K, 1e20 of these defects per cm³ lower the mean conductivity by 26% in r²SCAN, 26% in HSE06 and 26% in PBEsol. So the methods agree closely on the added resistivity, whose largest value is 1.02 times the smallest. Beside that of the Mg that it replaces, the guest's mean stiffness is 87% higher in r²SCAN, 86% higher in HSE06 and 82% higher in PBEsol. In every method the change of mass alone scatters more than that of the bonds. The lowest resonance is at 5.1 THz in r²SCAN, 5.1 THz in HSE06 and 4.9 THz in PBEsol.", "structure": {"host": {"cell_in_Å": {"r²SCAN": {"a": 4.193}, "HSE06": {"a": 4.197}, "PBEsol": {"a": 4.208}}, "sites_in_r²SCAN": [["Mg", "4a", 0.0, 0.0, 0.0], ["O", "4b", 0.5, 0.5, 0.5]], "starting_structure": "a measured one from the Crystallography Open Database"}, "the_guest's_place_in_r²SCAN_as_fractions_of_the_cell": [0.0, 0.0, 0.0], "nearby_atoms_in_r²SCAN_in_Å_from_the_guest_with_x_along_a_and_y_in_the_plane_of_a_and_b": [["In", 0.0, 0.0, 0.0], ["O", 0.0, 0.0, 2.14], ["O", 0.0, 2.14, 0.0], ["O", -2.14, 0.0, 0.0], ["O", 2.14, 0.0, 0.0], ["O", 0.0, -2.14, 0.0], ["O", 0.0, 0.0, -2.14], ["Mg", 2.14, 2.14, 0.0], ["Mg", -2.14, -2.14, 0.0], ["Mg", -2.14, 0.0, -2.14], ["Mg", 0.0, 2.14, -2.14], ["Mg", 2.14, 0.0, 2.14], ["Mg", 0.0, -2.14, 2.14], ["Mg", 2.14, -2.14, 0.0], ["Mg", 2.14, 0.0, -2.14], ["Mg", -2.14, 2.14, 0.0], ["Mg", -2.14, 0.0, 2.14], ["Mg", 0.0, -2.14, -2.14], ["Mg", 0.0, 2.14, 2.14]]}, "notes": {"on all the methods": ["These values are for this defect alone, spread at random, with no clusters or precipitates. The higher concentrations may be far more than the crystal can dissolve.", "A charged defect comes with free carriers or with other defects that balance its charge, and their own scattering is left out, as is any heat that carriers conduct. For a shallow dopant, the free carriers can scatter more than the dopant does.", "The charge's pull on the ions is included only within the supercell. In 16 tests in r²SCAN, carrying it on to 11 Å by Coulomb's law typically raised the added resistivity by about 10% (from −4 to +21%), so it's probably a little low here, unless other charges screen that pull. The rates at the lowest frequencies typically rose by half, and at most nearly threefold, while some others fell. In 56 more tests it moved the lowest resonance by over 10% in about a tenth, and at most by a factor of two.", "Spin–orbit coupling is left out.", "In r²SCAN, the added resistivity at 1e20 per cm³ changes by 0.76% without the finest mesh of wavevectors, by relaxation times, and by 1.5% if the second neighbours' own force constants come from the strain alone.", "The pure crystal's own force constants and scattering rates were calculated once beforehand, in 138 core-hours, which the runs below leave out.", "VASP prints its BRMIX warning once in a charged cell's first, rough run, since that starts from neutral atoms' density. That one is harmless."]}, "run_times": ["r²SCAN relaxation in VASP, 2 runs (64 to 216 atoms): 235 to 794 s each on 32 vCPUs (AMD EPYC).", "r²SCAN relaxation in VASP (64 atoms): 50 s on 16 vCPUs (AMD EPYC).", "r²SCAN force constants in VASP (64 atoms): 557 s on 16 vCPUs (AMD EPYC).", "the change in the force constants, and the supercell's stability, 4 runs: 1 to 2 s each on 4 vCPUs (AMD EPYC).", "r²SCAN force constants in VASP (216 atoms): 1,547 s on 32 vCPUs (Intel Xeon).", "the T-matrix, and the Boltzmann equation in phono3py, 3 runs: 285 to 479 s each on 16 vCPUs (AMD EPYC, Intel Xeon).", "the scattering's phase shifts, for any resonances, 3 runs: 61 to 85 s each on 16 vCPUs (AMD EPYC).", "HSE06 relaxation in VASP (64 atoms): 149 s on 16 vCPUs (Intel Xeon).", "HSE06 force constants in VASP (64 atoms): 1,005 s on 16 vCPUs (Intel Xeon).", "PBEsol relaxation in VASP (64 atoms): 44 s on 16 vCPUs (Intel Xeon).", "PBEsol force constants in VASP (64 atoms): 207 s on 16 vCPUs (AMD EPYC)."]}